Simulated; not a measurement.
{"formula": "BaZrS3", "space_group": "Pnma", "property": "the electronic and static permittivities, Born charges and optical vibrations at Γ", "method": {"name": "the dielectric response, starting from the crystal as relaxed in PBE+D3", "program": "our DFT code", "run_in": "PBE+D3", "as_run": ["Our DFT code calculated the response to a field and the vibrations at Γ by perturbation theory in PBE+D3, for the relaxed crystal."], "by_quantity": ["birefringence: PBE+D3, of the electrons alone, at long wavelengths; in size", "refractive index: PBE+D3, of the electrons alone, at long wavelengths"], "in_general": "Perturbation theory gives the electronic permittivity and, except in most magnets, the Born charges. Where it can't take the ground state's functional, another stands in. Harmonic vibrations give the ions' part. Against measurements, r²SCAN's electronic permittivity was typically 5% off (HSE06's 2%), at worst 31% high or 66% low, and the top frequency 3%. Across 120 crystals, r²SCAN's static permittivity was typically 4% off below 20, and 21% above. Our DFT code gives the electrons' response and force constants. A repeat uses VASP. Our own scripts take slopes where runs give only forces or Berry phases, impose symmetry and sum rules, find the modes, and apply Gonze and Lee's formulas.", "caveats": ["In our tests r²SCAN's ε∞ was 7% above measurement in GaAs, but 29% in Cu₂O, whose band edge has d states."]}, "notes": ["Our DFT code calculated the response to a field and the vibrations at Γ by perturbation theory in PBE+D3, for the relaxed crystal."], "caution": "Some of these results are doubtful; see the notes after them.", "structure": {"cell": {"a": 7.082, "b": 9.945, "c": 6.956}, "sites": [["Ba", "4c", 0.052, 0.25, 0.4888], ["Zr", "4a", 0, 0, 0], ["S", "4c", 0.4949, 0.25, 0.5661], ["S", "8d", 0.2079, 0.5345, 0.7075]], "relaxed_in": "PBE+D3", "starting_structure": "a calculated one from the Materials Project"}, "values": {"electronic_permittivity": 9.67, "static_permittivity": 68.1, "refractive_index": 3.11, "birefringence": 0.038, "lowest_optical_vibration_at_Γ_in_cm⁻¹": 49, "highest_vibration_at_Γ_without_the_longitudinal_shift_in_cm⁻¹": 421, "highest_vibration_at_Γ_with_the_longitudinal_shift_in_cm⁻¹": 421}, "notes_on_the_results": {"notes": ["Electronic permittivity ε∞, with the ions held: 9.70 along a, 9.77 along b and 9.53 along c, with a mean of 9.67. Well below the gap and above the vibrations, the mean gives a refractive index of 3.110, and the birefringence is 0.038. In PBE+D3, whose gaps are usually too narrow, the least direct gap is only 1.02 eV, so the index and the figures that follow from it may be too large. In our tests r²SCAN's ε∞ was 7% above measurement in GaAs, but 29% in Cu₂O, whose band edge has d states.", "Born charges in e, as means over directions: Ba +2.71 (principal values +2.47, +2.71 and +2.94), Zr +7.77, S1 −3.50 (principal values −6.31, −2.26 and −1.93), S2 −3.49 (principal values −6.20, −2.18 and −2.09).", "Static permittivity, with the ions free and the cell held: 61.4 along a, 73.2 along b and 69.9 along c, with a mean of 68.1. Of the 58.5 that the ions add to the mean, 9.48 comes from the vibration at 67 cm⁻¹ (kinetic energy 67% Zr and 27% Ba), 8.32 from that at 115 cm⁻¹ (71% S and 24% Ba) and 8.04 from that at 115 cm⁻¹ (76% S, 12% Ba and 12% Zr). The lowest vibration that adds 0.1 or more is at 49 cm⁻¹ (83% Zr), and adds 7.99. The polar vibrations' mean frequency, weighted by what each adds and taken over inverse squares, is 81 cm⁻¹.", "Optical vibrations at Γ, without the longitudinal shift, run from 49 to 421 cm⁻¹, and number 57. The lowest one's kinetic energy is 83% Zr, and the highest one's 100% S. With the field that a long polar wave brings, the polar vibrations reach 392 cm⁻¹ at most, so the highest frequency is still the 421 of one that isn't polar."], "on_the_method": {"caveats": ["In PBE+D3, whose gaps are usually too narrow, the least direct gap is only 1.02 eV, so the index and the figures that follow from it may be too large."]}}, "run_times": {"this_calculation": ["Our DFT code, PBE+D3 DFPT Γ-point phonons, permittivity and Born charges with their ground state (20 atoms, 72 k-points, 800-point k-mesh for the field's response in a reduced basis): 6.7 min on 16 vCPUs (AMD EPYC)."]}}